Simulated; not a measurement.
{"formula": "Sr3Ir4Ga2", "space_group": "C2/m", "property": "orbital make-up of the electronic states", "method": {"name": "r²SCAN, with Löwdin's projections of the states", "program": "our DFT code", "known_error": "In our tests on 61 crystals, our DFT code and VASP agreed within 0.05 eV on a centre and 1 point on a share nine times in ten, but another choice of orbitals often changes a share by 10 to 60% of itself, and typically moves a centre by 0.1 eV, or by 0.3 for an early metal's d and 0.7 for a metal's p."}, "notes": ["Our DFT code projects the states on free atoms' orbitals, made orthogonal by Löwdin's method, and our own script averages over energy, so counts and shares are approximate.", "A shell's centre is the mean energy of the middle 80% of its filled states, over all its element's atoms, and its marks are the means around their 10% and 90% points. Its count includes its share of the bonds, so a formally empty shell has one too.", "Energies are from the Fermi level, and states are counted down to −12 eV, or −17 for Ga 4s and Ga 4p. A shell may have gaps between its marks, so its centre is a mean and needn't be a level. Weight in a distant band can pull a mark far out, and the centre too.", "Densities of states are of both spins, and are converged to about 5%, except beside narrow peaks and in dips. Those at the Fermi level are averaged over about 0.1 eV, so beside a steep edge they take in its tail.", "The rest of the states lies in shells that aren't named, such as most elements' outer s, or in no orbital, as between the atoms. Most metals' empty p shells aren't projected on, so their neighbours' counts and shares take in part of that weight.", "The empty d shell of Sr is projected on for the shares, and not for the counts.", "The d shell of Sr is wide enough to take in part of the neighbours' states, so its weight at the Fermi level can be too high.", "These states are calculated without spin–orbit coupling, which would split Ir 5d."], "values": {"filled_shells": {"Ir 5d": {"electrons_per_atom": 8.2, "centre_eV": -2.78, "lower_mark_eV": -4.8, "upper_mark_eV": -0.9}, "Ga 4s": {"electrons_per_atom": 1.4, "centre_eV": -7.11, "lower_mark_eV": -8.7, "upper_mark_eV": -2.6}, "Ga 4p": {"electrons_per_atom": 2.5, "centre_eV": -3.28, "lower_mark_eV": -5.6, "upper_mark_eV": -0.8}}, "states_at_the_fermi_level_per_eV_per_atom": 0.4, "mean_states_per_eV_per_atom_in_ranges_from_the_fermi_level": {"−1.5 to 0 eV": 0.53, "−0.3 to 0 eV": 0.58, "0 to 0.3 eV": 0.7, "0 to 1.5 eV": 0.6}, "shares_at_the_fermi_level_percent": {"Ir 5d": 58, "Sr 4d": 16, "Ga 4p": 14, "Ga 4s": 2, "the rest": 10}, "states_at_the_fermi_level_per_eV_per_atom_of_its_element": {"Sr 4d": 0.19, "Ir 5d": 0.52, "Ga 4s": 0.031, "Ga 4p": 0.25}}, "structure": {"cell": {"a": 11.288, "b": 4.283, "c": 8.642, "beta": 101.94}, "sites": [["Sr", "2a", 0, 0, 0], ["Sr", "4i", 0.3685, 0, 0.627], ["Ir", "4i", 0.0779, 0, 0.6279], ["Ir", "4i", 0.2455, 0, 0.9262], ["Ga", "4i", 0.3386, 0, 0.2328]], "relaxed_in": "r²SCAN", "starting_structure": "a calculated one from the Alexandria database"}, "ground_state": {"method": "r²SCAN", "program": "our DFT code", "energy_above_hull_meV_per_atom": 58, "magnetic_order": "none"}, "notes_on_the_results": {"notes": ["Within 1.5 eV of the Fermi level the density of states, per eV and atom and averaged over about 0.1 eV, is highest (0.84) at the lower end of that range. Within 1.5 eV of the Fermi level it is lowest (0.28) at −1.15 eV."]}, "run_times": {"this_property": ["Our DFT code, r²SCAN single point with density of states, 2 runs (9 atoms, 405 k-points, 2,312-point k-mesh for the density of states): 46 to 73 s each on 16 vCPUs.", "Of these, the runs added for the analysis of the shells (methods run: r²SCAN) used 19 vCPU-minutes.", "Of these, the runs added for the analysis of the Fermi level (methods run: r²SCAN) used 12 vCPU-minutes.", "A calculation may also rest on runs that weren't added for it."]}}